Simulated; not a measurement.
{"formula": "NbRu2Cu", "space_group": "P4/mmm", "property": "magnetic ground state among collinear orders", "method": {"name": "r²SCAN", "program": "dft", "known_error": "On metals with no moment on V to Ni or in an f shell in our tests, it told rightly whether a magnet has a net moment or is an antiferromagnet in 4 of 7, gave moments to 7 of 18 that have no magnetic order, and made weak magnets' moments several times too large. Its competing phases and elements may have used any of our builds. Put on one zero, their energies agreed within 0.13 meV per atom in nine of ten, but about one magnetic run in fifty ended in another state."}, "notes": ["The moments are spins alone, and a site's is that within a sphere whose radius is about 0.4 of its atom's shortest bond.", "The polarisation is averaged over about 0.1 eV."], "caution": "Some of these results are doubtful; see the notes after them.", "structure": {"cell": {"a": 3.94, "c": 3.614}, "sites": [["Nb", "1a", 0, 0, 0], ["Ru", "2e", 0, 0.5, 0.5], ["Cu", "1c", 0.5, 0.5, 0]], "relaxed_in": "r²SCAN", "starting_structure": "a calculated one from the Alexandria database"}, "values": {"magnetic_order": "ferromagnetic", "kind_of_order_is_decided_in_this_method": true, "net_moment_μB_per_formula_unit": 0.73, "magnetisation_T": 0.15, "site_moments_μB": {"Nb": -0.11, "Ru": 0.41, "Cu": 0.07}, "spin_polarisation_at_fermi_level_percent": 15, "list_of_orders": [{"order": "parallel spins", "energy_meV_per_magnetic_atom": 0}, {"order": "no moments", "energy_meV_per_magnetic_atom": 4.6}]}, "ground_state": {"method": "r²SCAN", "program": "dft", "energy_above_hull_meV_per_atom": 87}, "notes_on_the_results": {"notes": ["By their coarse meshes of k-points, the list's energies can be several meV off.", "DFT often gives a metal weak moments that the real one lacks, so this one's may not be real.", "This is the lowest state found from seven collinear starts. The list's distances and energies, per Ru, are from rougher runs with fewer k-points, on the structure relaxed from parallel spins. With the two compared states relaxed and with the full k-points, the best other state lies 4.5 meV per Ru higher.", "The ground state leaves out spin–orbit coupling, which is strong on Ru, and can change or remove the moments, and with them the order and any gap."]}}